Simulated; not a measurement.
{"formula": "ZrRh4Zn2Sn", "space_group": "P4/mmm", "property": "Bader charges", "method": {"name": "r²SCAN, with Bader's analysis of the density", "program": "our DFT code", "known_error": "In our tests on over 100 crystals, our DFT code's and VASP's mean charges of an element differed by 0.01 e in the median, and by about 0.3 e at most, in perchlorates, where our DFT code's match a calculation with all the electrons."}, "notes": ["Sites are numbered by element in the order of the structure's list, and are given only where an element's atoms differ by 0.05 e or more.", "A Bader charge is not an oxidation state: in a salt it's usually smaller, and in an alloy it also counts how the atoms share the space.", "Our own script averages the atoms' charges, and gives any maximum of the density on a bond between two like atoms of a non-metal or metalloid to those atoms.", "Electrons between the atoms, as in an electride, count as an atom's unless the density has a maximum there.", "The values leave out spin–orbit coupling."], "values": {"mean_charges_e": {"Zr": 1.73, "Rh": -0.79, "Zn": 0.36, "Sn": 0.73}, "charges_of_unlike_sites_e": {"Zn1": 0.45, "Zn2": 0.27}, "mean_basin_volumes_Å3": {"Zr": 12.2, "Rh": 17.7, "Zn": 11.6, "Sn": 14.9}}, "structure": {"cell": {"a": 4.308, "c": 6.513}, "sites": [["Zr", "1a", 0, 0, 0], ["Rh", "4i", 0, 0.5, 0.2553], ["Zn", "1b", 0, 0, 0.5], ["Zn", "1c", 0.5, 0.5, 0], ["Sn", "1d", 0.5, 0.5, 0.5]], "relaxed_in": "r²SCAN", "starting_structure": "a calculated one from the Open Quantum Materials Database"}, "ground_state": {"method": "r²SCAN", "program": "our DFT code", "energy_above_hull_meV_per_atom": 0, "magnetic_order": "none"}, "run_times": {"this_property": ["Our DFT code, r²SCAN single point with Bader charges (8 atoms, 720 k-points): 28 s on 4 vCPUs (AMD EPYC)."]}}